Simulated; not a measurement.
{"formula": "NaTl5Br6", "space_group": "C2/m", "property": "orbital make-up of the electronic states", "method": {"name": "r²SCAN+rVV10, with Löwdin's projections of the states", "program": "our DFT code", "known_error": "In our tests on 61 crystals, our DFT code and VASP agreed within 0.05 eV on a centre and 1 point on a share nine times in ten, but another choice of orbitals often changes a share by 10 to 60% of itself, and typically moves a centre by 0.1 eV, or by 0.3 for an early metal's d and 0.7 for a metal's p."}, "notes": ["Our DFT code projects the states on free atoms' orbitals, made orthogonal by Löwdin's method, and our own script averages over energy, so counts and shares are approximate.", "A shell's centre is the mean energy of the middle 80% of its filled states, over all its element's atoms, and its marks are the means around their 10% and 90% points. Its count includes its share of the bonds, so a formally empty shell has one too.", "Energies are from the valence-band top, and states are counted down to −17 eV. A shell may have gaps between its marks, so its centre is a mean and needn't be a level. Weight in a distant band can pull a mark far out, and the centre too.", "The shares of the highest filled and the lowest empty state are means over any states that are degenerate with them. Those within 0.3 eV can differ, since a flatter band nearby can outweigh that state.", "The rest of the states lies in shells that aren't named, such as most elements' outer s, or in no orbital, as between the atoms. Most metals' empty p shells aren't projected on, so their neighbours' counts and shares take in part of that weight.", "These states are calculated without spin–orbit coupling, which would split Br 4p and Tl 6p.", "The remaining notes are on the crystal's structure and ground state.", "Without spin–orbit coupling, the gap in r²SCAN+rVV10 of a halide of Tl or Pb is typically about 10% too narrow.", "With spin–orbit coupling a gap in r²SCAN+rVV10 is usually too narrow, so it needn't be nearer the real one than the gap without."], "values": {"filled_shells": {"Tl 6s": {"electrons_per_atom": 1.9, "centre_eV": -3.76, "lower_mark_eV": -5.0, "upper_mark_eV": -0.5}, "Tl 6p": {"electrons_per_atom": 0.8, "centre_eV": null, "lower_mark_eV": null, "upper_mark_eV": -1.4}, "Br 4p": {"electrons_per_atom": 5.4, "centre_eV": -1.89, "lower_mark_eV": -3.6, "upper_mark_eV": -0.7}}, "shares_within_0.3_eV_of_the_valence_band_top_percent": {"Br 4p": 63, "Tl 6s": 32, "Tl 6p": 3, "the rest": 1}, "shares_within_0.3_eV_of_the_conduction_band_bottom_percent": {"Tl 6p": 81, "Br 4p": 5, "Tl 6s": 1, "the rest": 13}, "shares_of_the_highest_filled_state_percent": {"Br 4p": 62, "Tl 6s": 33, "Tl 6p": 3, "the rest": 2}, "shares_of_the_lowest_empty_state_percent": {"Tl 6p": 82, "Br 4p": 4, "the rest": 14}}, "structure": {"cell": {"a": 8.046, "b": 13.568, "c": 7.907, "beta": 108.93}, "sites": [["Na", "2a", 0, 0, 0], ["Tl", "2d", 0, 0.5, 0.5], ["Tl", "4g", 0, 0.3375, 0], ["Tl", "4h", 0, 0.176, 0.5], ["Br", "4i", 0.223, 0, 0.7452], ["Br", "8j", 0.2273, 0.154, 0.2284]], "relaxed_in": "r²SCAN+rVV10", "starting_structure": "a calculated one from the Alexandria database"}, "ground_state": {"method": "r²SCAN+rVV10", "program": "our DFT code", "energy_above_hull_meV_per_atom": 35, "magnetic_order": "none"}, "notes_on_the_results": {"notes": ["Part of Tl 6p lies far down, among the s bands, which pull its lower mark down to −14.2 eV, and can pull its centre too, which comes out at −4.09 eV, so neither is given as a value."]}, "run_times": {"this_property": ["Our DFT code, r²SCAN+rVV10 single point with density of states (12 atoms, 4×4×4 k-mesh, 648-point k-mesh for the density of states): 33 s on 16 vCPUs (AMD EPYC)."]}}